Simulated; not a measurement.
{"molecule": "SiF2ClI", "what": "The cross section and rate for the ionisation of chlorodifluoroiodosilane by electrons, with its polarisability, in the gas", "formula": "ClF2ISi", "about": "Each species is calculated as one molecule in vacuum, in its lowest form found. Molecules are chosen to fill series, and some have never been made.", "series": ["The ions of SiClIX2, in the gas", "The ions of SiF2IX, in the gas", "The ions of SiF2ClX, in the gas", "The ions of SiFₙClI, in the gas"], "method": {"structure": "The lowest form found of the neutral, a singlet, from starts that the learned potential OrbMol-v2 proposed. It was relaxed in ωB97X-D3(BJ), in PySCF.", "cross_section": "The binary-encounter-Bethe (BEB) model of Kim and Rudd (Phys. Rev. A 50, 3954), a formula with no fitted constant, on the binding and kinetic energies of Hartree–Fock orbitals from PySCF 2.15.1. Those are in def2-TZVP. The level with the largest share (92%) of the orbital that ωB97X-D3(BJ)'s ion lacks is moved to ωB97M-V's vertical ionisation energy, as is any that lies above that, and the others keep Hartree–Fock's energies, which are often too deep. The rates depend strongly on those levels, so they're rougher than the peak. It's the total over all the ions that a collision gives, but leaves out excitation followed by autoionisation. Orbitals of like energies are listed together. Atoms beyond Ne have that basis uncontracted, and SBKJC core potentials, after Huo and Kim (Chem. Phys. Lett. 319, 576). Ionisation from those cores is left out.", "on_G₀W₀'s_levels": "The same sum, on ωB97X-D3(BJ)'s orbitals in that basis, with their binding energies from PySCF's G₀W₀ (density-fitted, by analytic continuation), and with no level moved. Each estimates a band of the photoelectron spectrum, without spin–orbit coupling, though beyond about 20 eV a real band often breaks up into satellites. Levels that DFT puts deeper than 40 eV only keep DFT's energies, and are marked so. A level's make-up is Löwdin's, in the free atoms' orbitals.", "dipole_and_polarisability": "ωB97M-V without its VV10 term, in PySCF, with all electrons in x2c-TZVPPall and diffuse functions. The polarisability is the electronic part alone, from the dipole in small static fields."}, "checks_against_measurements": ["On 13 measured peak cross sections of main-group molecules (etchants, CO2 and halides of Si, Ga, Ge and Sn), BEB on Hartree–Fock's levels is off by a mean of 1.54 Å² (20.6%), and it misses the limits that were set beforehand (20% in values, 50% in their differences, and 85% of those with the right sign). Its mean signed error is -9.8%, and its largest is 3.71 Å². Its differences between related molecules are 38% off, and 10 of the 11 that are clearly not zero have the right sign. On those 13, BEB on G₀W₀'s levels is off by 22.7%, and misses the limits too. On 7 more (alcohols, oxides of nitrogen and C2H2), which are too few to judge, the two are off by 12.5% and 20.6%, or 16.1% and 19.5% with a rough value for SiMe4.", "The rates, and the cross sections away from the peak, aren't checked.", "On 240 measured photoelectron bands up to 20 eV, of 50 small closed-shell molecules with no metal (matched in order), G₀W₀ is off by a mean of 0.24 eV (1.6%) and at most 1.0 eV, which passes the limit of 3% that was set beforehand. On 58 measured first bands of closed shells, many with heavy atoms, G₀W₀ is off by a mean of 0.15 eV (1.3%) and at most 0.5 eV, which passes the limit of 3% that was set beforehand. Radicals' aren't checked.", "On 16 measured polarisabilities (of hydrides, halides, three metallocenes and OsO4), ωB97M-V is off by a mean of 0.31 Å³ (3.6%), which passes the limit of 6% that was set beforehand, as do its trends. It had no case like this one, so this counts as unchecked."], "vertical_ionisation_energy_eV": {"ωB97M-V": 10.45, "PBE0-D3(BJ)": 10.42, "r²SCAN-D4": 10.33, "B2GP-PLYP-D3(BJ)": 10.48, "CCSD(T)": 10.54}, "Hartree–Fock_orbitals_[binding_eV,kinetic_eV,electrons]": [[11.1, 14.3, 4, "moved to the ionisation energy"], [13.2, 21.8, 2], [13.8, 25.3, 2], [14.2, 24.4, 2], [16.6, 33.3, 2], [18.4, 86.0, 2], [18.9, 82.6, 2], [19.6, 73.3, 4], [20.5, 79.0, 2], [22.1, 65.9, 2], [25.6, 12.1, 2], [31.0, 14.6, 2], [44.4, 102.3, 4], [716.4, 1013.4, 4]], "BEB_cross_section_Å²": {"12 eV": 0.55, "15 eV": 1.83, "20 eV": 4.2, "30 eV": 7.81, "50 eV": 10.8, "70 eV": 11.4, "100 eV": 11.1, "200 eV": 8.91, "500 eV": 5.3, "1000 eV": 3.24}, "its_peak": {"eV": 74, "Å²": 11.4}, "BEB_rate_coefficient_for_Maxwellian_electrons_m³_per_s": {"kT = 2 eV": {"value": 2.9e-16, "with_the_methods'_highest_and_lowest_ionisation_energies": [2.7e-16, 3.1e-16]}, "kT = 3 eV": {"value": 2.4e-15, "with_the_methods'_highest_and_lowest_ionisation_energies": [2.3e-15, 2.5e-15]}, "kT = 5 eV": {"value": 1.5e-14, "with_the_methods'_highest_and_lowest_ionisation_energies": [1.5e-14, 1.6e-14]}, "kT = 10 eV": {"value": 7.9e-14, "with_the_methods'_highest_and_lowest_ionisation_energies": [7.8e-14, 8.1e-14]}}, "on_G₀W₀'s_levels": {"G₀W₀_levels_[binding_eV,kinetic_eV,electrons,make-up]": [[10.8, 15.5, 4, "92% I 5p"], [12.7, 24.1, 2, "45% Cl 3p, 40% I 5p"], [13.1, 28.5, 2, "89% Cl 3p"], [13.5, 29.7, 2, "57% Cl 3p, 20% I 5p"], [15.5, 47.7, 2, "43% Cl 3p, 39% F 2p"], [16.1, 85.8, 2, "95% F 2p"], [16.5, 82.0, 2, "96% F 2p"], [17.4, 65.1, 4, "74% F 2p"], [18.3, 79.7, 2, "90% F 2p"], [19.9, 61.6, 2, "65% F 2p"], [22.3, 11.4, 2, "78% I 5s"], [26.4, 14.9, 2, "80% Cl 3s"], [38.2, 102.4, 4, "86% F 2s"], [674.6, 1012.8, 4, "100% F 1s", "DFT's"]], "BEB_cross_section_Å²": {"12 eV": 0.373, "15 eV": 1.73, "20 eV": 4.38, "30 eV": 8.38, "50 eV": 11.6, "70 eV": 12.3, "100 eV": 12.1, "200 eV": 9.67, "500 eV": 5.76, "1000 eV": 3.51}, "its_peak": {"eV": 75, "Å²": 12.4}, "BEB_rate_coefficient_for_Maxwellian_electrons_m³_per_s": {"kT = 2 eV": 2.5e-16, "kT = 3 eV": 2.2e-15, "kT = 5 eV": 1.6e-14, "kT = 10 eV": 8.4e-14}, "agreement": "Its first level, at 10.78 eV, is within 1% of ωB97M-V's vertical ionisation energy without its spin–orbit shift. Its peak is 8% above that on Hartree–Fock's levels, and its rate at kT = 3 eV is 5% below theirs."}, "in_ωB97M-V": {"dipole_moment_D": 1.06, "mean_polarisability_Å³": 10.3}, "atoms_in_ωB97X-D3(BJ)_Å": "Si 0.000 0.000 0.000; F 1.174 -0.831 -0.651; F 0.493 1.495 0.124; Cl -0.361 -0.718 1.845; I -1.920 -0.098 -1.394", "run_times": ["ωB97X-D3(BJ) relaxations of a neutral species, with its vibrations, and its single points in four functionals and with spin–orbit coupling, and its ions at that structure, its Hartree–Fock orbitals and its dipole in small fields, in PySCF (5 atoms): 424 s on 4 vCPUs (AMD EPYC).", "ωB97X-D3(BJ) single points of a neutral and its cation, with the neutral's Hartree–Fock orbitals and G0W0 levels, in PySCF (5 atoms): 57 s on 4 vCPUs (Intel Xeon)."]}